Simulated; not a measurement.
{"formula": "MoO2", "space_group": "P4_2/mnm", "property": "a calculation that gave no result", "of": {"calculation": "a search for hops in a learned potential", "settings": {"ion": "O", "by": "interstitial"}}, "method": {"name": "a search for hops in a learned potential, for the crystal as relaxed in r²SCAN+U (U = 2.7 eV on Mo)", "program": "UPET 0.3.1, and the DFT code"}, "notes": ["The remaining notes are on the crystal's structure and ground state.", "r²SCAN+U can choose the wrong magnetic order, or give one to a crystal that really has none."], "caution": "The crystal's structure or ground state is in some doubt; see the notes after the results.", "structure": {"cell": {"a": 4.655, "c": 3.201}, "sites": [["Mo", "2a", 0, 0, 0], ["O", "4f", 0.3033, 0.3033, 0]], "relaxed_in": "r²SCAN+U (U = 2.7 eV on Mo)", "starting_structure": "a calculated one from the Materials Project"}, "ground_state": {"method": "r²SCAN+U", "program": "dft", "energy_above_hull_meV_per_atom": 0, "magnetic_order": "ferromagnetic"}, "notes_on_the_results": {"notes": ["No barrier is given for interstitial O, since the search in the learned potential failed to reach the saddle of a hop that may decide the barrier. So DFT had no sound path to calculate. The search ran in the learned potential PET-OMat, in a supercell of 48 atoms that repeats every 9.2 Å, with the crystal's lattice held. The interstitial and its saddles were then relaxed again in a cell of 288 atoms (15.8 Å), whose energies are given. The interstitial can rest in several forms. Form A is a pair of O atoms 2.16 Å apart that share one O site. Form B, which is 0.32 eV higher, is at (0.06, 0.41, 0.33), with 2 Mo at 1.95 to 2.06 Å and 5 O at 2.20 to 2.53 Å. Energies are counted from the interstitial's lowest form. The interstitial's lowest hops are one from form B to form B, of 0.89 Å, with its saddle at 0.32 eV; one from form B to form B, of 1.08 Å along c, at 1.17 eV; one from form B to form B, of 1.48 Å, at 1.22 eV. Of 5 candidate hops, 3 were followed to a saddle. As the potential relaxes them, without DFT, the hops that it followed to a saddle cross the crystal along c at 1.17 eV, which is at best an upper limit. That figure doesn't count as a value. Halfway along, and roughly relaxed by the potential in the smaller cell, one hop whose saddle wasn't reached lies at 0.44 eV. The search broke down there, so that is no result. Its band had its highest image at 14.35 eV when given up, which is no result either. Every barrier, place, length and energy here, but the perfect crystal's, comes from structures that the learned potential relaxed and DFT didn't. Fixed settings of the search for hops, unless a run says otherwise: BFGS relaxes the defect's forms to 0.015 eV/Å or for 150 steps, whichever comes first. A band starts with 5 to 9 images between its ends, and has springs of 1 eV/Å² and the improved tangent. FIRE moves it to 0.3 eV/Å or for 25 steps, and then, with its top image climbing and looser limits for the others, to 0.04 eV/Å or for 80 steps. A band that passes a resting place is split there. A top image that hasn't settled is then moved on its own, by BFGS. A hop is given up if its ends relax to other places, if over 0.12 eV/Å is left on its top image, or if an atom jumps over 2.2 Å between images. In a larger cell BFGS relaxes each form and saddle to 0.01 eV/Å or for 110 steps, with a saddle kept from moving along its band. Any band still running 120 minutes into the search is stopped, and so is any relaxation at 180 minutes. Within one search, any second potential only recalculates the energies, with no atom moved, and its figures aren't given here.", "The remaining notes are on the crystal's structure and ground state.", "Learned potentials relaxed some other structures of this formula and put them higher, and DFT didn't calculate them, so one may still be lower.", "The crystal comes out as a metal with its U, which suits insulators: a U favours moments, and an order of charges or orbitals that would open a gap can be missed.", "A U works against bonds between atoms of Mo or W, and favours moments in their place: in our tests with r²SCAN, it removed the pairs of MoO₂'s measured structure, and took the real La₂Mo₂O₇ from 9 to 67 meV per atom above the hull. Here such atoms have moments and lie near enough to bond, so those moments, the structure and any gap may be false, and the crystal may seem more stable than it is."]}, "run_times": {"this_calculation": ["The learned potential PET-OMat, relaxations and nudged elastic bands for an interstitial's hops (49 atoms, at least 3 paths, minima and saddles relaxed again with 289 atoms): 18 min on 16 vCPUs (Intel Xeon)."]}}